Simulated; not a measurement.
{"formula": "Ba2TaAs3", "space_group": "Cmcm", "property": "electric field gradients and quadrupole couplings", "method": {"name": "r²SCAN+rVV10", "program": "dft", "known_error": "In our tests on 74 crystals, 83 quadrupole couplings of various elements lay typically 10% from the measured ones, and within 25% four times in five, though small ones can be far off."}, "notes": ["The gradients are for atoms at rest. Vzz is the tensor's principal value of largest size. A coupling is the size of eQVzz/h, for the isotope's tabulated quadrupole moment Q (Stone, IAEA, INDC(NDS)-0833, 2021). A site's number counts its element's sites in the structure's order.", "Spin–orbit coupling is left out, which can move the gradients at and beside Ta. In our tests it moved some heavy elements' by next to nothing, and Bi's in Bi₂Se₃ by over half."], "caution": "Some of these results are doubtful; see the notes after them.", "structure": {"cell": {"a": 12.879, "b": 9.134, "c": 5.756}, "sites": [["Ba", "8g", 0.1458, 0.1691, 0.25], ["Ta", "4c", 0, 0.5843, 0.25], ["As", "4c", 0, 0.8534, 0.25], ["As", "8e", 0.3442, 0, 0]], "relaxed_in": "r²SCAN+rVV10", "starting_structure": "a guess, made by putting other elements into another crystal's structure, and relaxing or resizing it with learned potentials"}, "values": {"sites": {"Ba": {"Vzz_1e21_V_per_m2": 6.97, "asymmetry": 0.3, "isotope": "137Ba", "quadrupole_coupling_size_MHz": 39.8, "highest_NQR_line_MHz": 20.2}, "Ta": {"Vzz_1e21_V_per_m2": -12.8, "asymmetry": 0.92, "isotope": "181Ta", "quadrupole_coupling_size_MHz": 978, "highest_NQR_line_MHz": 190}, "As1": {"Vzz_1e21_V_per_m2": -8.67, "asymmetry": 0.23, "Vzz_axis": "along b (towards a neighbouring Ta)", "isotope": "75As", "quadrupole_coupling_size_MHz": 65.2, "highest_NQR_line_MHz": 32.9}, "As2": {"Vzz_1e21_V_per_m2": 20.6, "asymmetry": 0.22, "Vzz_axis": "towards a neighbouring As", "isotope": "75As", "quadrupole_coupling_size_MHz": 155, "highest_NQR_line_MHz": 78.0}}}, "ground_state": {"method": "r²SCAN+rVV10", "program": "dft", "energy_above_hull_meV_per_atom": 0, "magnetic_order": "none"}, "notes_on_the_results": {"notes": ["By Löwdin's projections, As1's p orbital along the axis of Vzz holds 1.30 electrons, and the two across it 1.29 each on average; As2's p orbital along the axis of Vzz holds 1.01 electrons, and the two across it 1.33 each on average. These counts move charge from anions to cations, so they compare only between sites with like neighbours, and to about 0.03 electron. In our tests such counts followed large changes of a gradient, but not always those of about 10%.", "At Ba and Ta, a coarser mesh of k-points may change the gradient by up to a quarter, or by 0.04 × 10²¹ V/m² where it is small.", "Where the asymmetry is near 1, Vzz's sign and axis say little."]}, "run_times": {"this_property": ["r²SCAN+rVV10 single point with electric field gradients, 2 runs (12 atoms): 16 s (288 k-points) and 21 s (576 k-points) on 16 vCPUs (AMD EPYC).", "r²SCAN+rVV10 single point (12 atoms, 288 k-points): 22 s on 16 vCPUs (AMD EPYC).", "Together these used 16 vCPU-minutes."]}}